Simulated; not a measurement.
{"formula": "Rh2BiSb", "space_group": "P-6m2", "property": "band gap", "method": {"name": "HSE06, without phonons or spin–orbit coupling", "program": "dft", "known_error": "In our tests HSE06 closed several narrow gaps, of up to 0.3 eV, and an optical one of 0.75 eV. A zero can also be false where the real crystal has a lower symmetry."}, "caution": "The crystal's structure or ground state is in some doubt; see the notes after the results.", "structure": {"cell": {"a": 4.049, "c": 5.659}, "sites": [["Rh", "2g", 0, 0, 0.2577], ["Bi", "1c", "1/3", "2/3", 0], ["Sb", "1f", "2/3", "1/3", 0.5]], "relaxed_in": "r²SCAN", "starting_structure": "a calculated one, made by putting other elements into a structure from the Materials Project or the Crystallography Open Database and relaxing it with the learned potential PET-OMat"}, "values": {"band_gap_eV": 0.0, "band_gap_with_spin_orbit_eV": null}, "ground_state": {"method": "r²SCAN", "program": "dft", "energy_above_hull_meV_per_atom": 21, "band_gap_eV": 0.0, "band_gap_with_spin_orbit_eV": 0.0, "magnetic_order": "none"}, "notes_on_the_results": {"notes": ["HSE06 with spin–orbit coupling wasn't run, since so plain a metal would have no gap with it either.", "The remaining notes are on the crystal's structure and ground state.", "The crystal lies 21 meV per atom above another structure of this formula, one from our own calculations in space group P2_1/m."]}, "run_times": {"this_property": ["HSE06 single point with band energies (4 atoms, 245 k-points, bands at 7 k-points): 27 s on 16 vCPUs (AMD EPYC)."]}}